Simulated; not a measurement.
{"formula": "MgGeF6", "space_group": "P312", "property": "orbital make-up of the electronic states", "method": {"name": "r²SCAN, with Löwdin's projections of the states", "program": "our DFT code", "known_error": "In our tests on 61 crystals, our DFT code and VASP agreed within 0.05 eV on a centre and 1 point on a share nine times in ten, but another choice of orbitals often changes a share by 10 to 60% of itself, and typically moves a centre by 0.1 eV, or by 0.3 for an early metal's d and 0.7 for a metal's p."}, "notes": ["Our DFT code projects the states on free atoms' orbitals, made orthogonal by Löwdin's method, and our own script averages over energy, so counts and shares are approximate.", "A shell's centre is the mean energy of the middle 80% of its filled states, over all its element's atoms, and its marks are the means around their 10% and 90% points. Its count includes its share of the bonds, so a formally empty shell has one too.", "What a shell has below the lowest energy that is counted, as in the 2s bands of N, O and F, is left out, so its count can be short.", "Energies are from the valence-band top, and states are counted down to −12 eV, or −17 for Ge 4s. A shell may have gaps between its marks, so its centre is a mean and needn't be a level. Weight in a distant band can pull a mark far out, and the centre too.", "The shares of the highest filled and the lowest empty state are means over any states that are degenerate with them. Those within 0.3 eV can differ, since a flatter band nearby can outweigh that state.", "The remaining notes are on the crystal's structure and ground state.", "The gap of a halide in r²SCAN is typically 25 to 35% too narrow, by our tests."], "caution": "Some of these results are doubtful; see the notes after them.", "values": {"filled_shells": {"Ge 4s": {"electrons_per_atom": 0.5, "centre_eV": -6.53, "lower_mark_eV": -6.7, "upper_mark_eV": -6.4}, "Ge 4p": {"electrons_per_atom": 0.7, "centre_eV": -3.74, "lower_mark_eV": -4.2, "upper_mark_eV": -2.4}, "F 2p": {"electrons_per_atom": 5.7, "centre_eV": -1.54, "lower_mark_eV": -4.1, "upper_mark_eV": -0.1}}, "shares_within_0.3_eV_of_the_valence_band_top_percent": {"F 2p": 100}, "shares_within_0.3_eV_of_the_conduction_band_bottom_percent": {"Ge 4s": 40, "F 2p": 16, "Ge 4p": 1, "the rest": 43}, "shares_of_the_highest_filled_state_percent": {"F 2p": 100}, "shares_of_the_lowest_empty_state_percent": {"Ge 4s": 38, "F 2p": 14, "the rest": 47}}, "structure": {"cell": {"a": 4.762, "c": 4.491}, "sites": [["Mg", "1a", 0, 0, 0], ["Ge", "1d", "1/3", "2/3", 0.5], ["F", "6l", 0.0328, 0.3533, 0.2654]], "relaxed_in": "r²SCAN", "starting_structure": "a calculated one from the Alexandria database"}, "ground_state": {"method": "r²SCAN", "program": "our DFT code", "energy_above_hull_meV_per_atom": 23, "magnetic_order": "none"}, "notes_on_the_results": {"notes": ["The rest of the states lies in shells that aren't named, such as most elements' outer s, or in no orbital, as between the atoms. At the conduction-band bottom it is so large that the named shells are a poor description. Most metals' empty p shells aren't projected on, so their neighbours' counts and shares take in part of that weight.", "The remaining notes are on the crystal's structure and ground state.", "The crystal lies 23 meV per atom above another structure of this formula, one built by analogy with a form of MgSnF₆, in space group R-3."]}, "run_times": {"this_property": ["Our DFT code, r²SCAN single point with density of states (8 atoms, 6×6×6 k-mesh, 2,548-point k-mesh for the density of states): 11 s on 16 vCPUs (Intel Xeon)."]}}